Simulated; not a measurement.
{"formula": "CdTe", "space_group": "F-43m", "property": "lattice thermal conductivity", "of": {"temperature_K": 600}, "method": {"name": "the phonons' Boltzmann equation with three-phonon, four-phonon and isotope scattering, and wave-like tunnelling between branches, on forces from r²SCAN+rVV10", "program": "The DFT code, phono3py 4.13 and FourPhonon 1.3, with our own scripts for the force constants", "known_error": "In our tests near 300 K, some in PBEsol, crystals that were too anharmonic for this method or had imaginary modes came out at 0.3 to 4 times the measured value."}, "notes": ["Wavevectors q are in the reciprocal axes of the conventional cell.", "The values leave out spin–orbit coupling.", "The remaining notes are on the crystal's structure and ground state.", "Without spin–orbit coupling, a narrow gap in r²SCAN+rVV10 of a compound of Sb, Te, Hg or Tl can be too wide as well as too narrow.", "With spin–orbit coupling a gap in r²SCAN+rVV10 is usually too narrow, so it needn't be nearer the real one than the gap without."], "caution": "Some of these results are doubtful; see the notes after them.", "structure": {"cell": {"a": 6.52}, "sites": [["Cd", "4a", 0, 0, 0], ["Te", "4c", 0.25, 0.25, 0.25]], "relaxed_in": "r²SCAN+rVV10", "starting_structure": "a measured one from the Crystallography Open Database"}, "values": {"conductivity_W_per_m_K": null}, "measured": ["The measured thermal conductivity of the lattice is 7.5 W/(m K), at 300 K (quoted by Toher et al., arXiv:1407.7789, 2014).", "Defects scatter too, so a real sample's value tends to lie below a perfect crystal's."], "ground_state": {"method": "r²SCAN+rVV10", "program": "dft", "energy_above_hull_meV_per_atom": 0, "magnetic_order": "none"}, "notes_on_the_results": {"notes": ["The conductivity isn't settled at 600 K, since in displacements as large as thermal motion's the cubic forces are 35.3% of the harmonic ones, and we trust this perturbation theory only up to 30%. The fitted force constants give no imaginary phonon.", "The solution itself came to 2.11 W/(m K), as a mean over directions. That and the figures below may be far off, and count as no values. In our tests, crystals that were too anharmonic mostly came out at 0.4 to 0.9 times their measured conductivities, but CuI at 4 times. The force constants were fitted to the forces in 76 randomly displaced supercells, with Born charges found by perturbation theory with r²SCAN.", "The heat capacity is 1.19 MJ/(m³ K). In displacements as large as classical thermal motion's, the cubic forces are 35% of the harmonic ones. The strongest bonds set that figure, which says little of a loosely held atom. Over all the modes, most of which carry little heat, the phonons' widths are on average 7.0% of their frequencies, and would be 3.8% without four-phonon scattering. Four-phonon collisions make 48% of the scattering of those that carry the heat.", "Half of the heat is carried by phonons below 26 cm⁻¹, and nine tenths below 64, in a spectrum that reaches 165. Half is carried by free paths of over 55 nm, in modes that hold 0.74% of the heat capacity. Half is carried by phonons that are faster than 1.7 km/s, and half by those that live longer than 29 ps. These medians follow whichever modes still carry the heat, so more scattering can raise them.", "By frequency, in steps of 10 cm⁻¹ from zero, the shares of the heat are 11, 27, 24, 16, 7, 4, 2, 2, 2 and 2%, with 4% above 100. By branch, counted from the lowest at each wavevector, they are 24, 29, 45, 2, 0 and 0%.", "These are the 8 modes with the largest shares of the heat on this mesh of 9,261 wavevectors, each with its number of equivalent wavevectors, its frequency, speed and lifetime, and their joint share: branch 3 at q = (1/21, 1/21, 1/21), ×8, 15 cm⁻¹, 3.5 km/s, 110 ps, 6.4%; branch 3 at q = (1/7, 1/21, 1/21), ×24, 26 cm⁻¹, 3.2 km/s, 52 ps, 5.4%; branch 3 at q = (2/21, 0, 0), ×6, 15 cm⁻¹, 3.0 km/s, 140 ps, 4.1%; branch 3 at q = (2/21, 2/21, 0), ×12, 22 cm⁻¹, 3.2 km/s, 66 ps, 3.6%; branch 1 at q = (1/21, 1/21, 1/21), ×8, 6 cm⁻¹, 1.3 km/s, 380 ps, 3.1%; branch 2 at q = (1/21, 1/21, 1/21), ×8, 6 cm⁻¹, 1.3 km/s, 380 ps, 3.1%; branch 1 at q = (2/21, 0, 0), ×6, 8 cm⁻¹, 1.7 km/s, 230 ps, 2.1%; branch 2 at q = (2/21, 0, 0), ×6, 8 cm⁻¹, 1.7 km/s, 230 ps, 2.1%. The modes nearest Γ also stand for the longer waves that the mesh misses, so their shares, and those of the lowest frequencies, depend on the mesh. The four-phonon rates are sampled at random, so the lifetime and share of a mode that is scattered mostly that way can be far off.", "It would be 127% higher without four-phonon scattering, 1% higher with one isotope of each element, and 1% lower by relaxation times, which treat every collision as resisting the flow. The rise without four-phonon scattering is more than those collisions' share suggests, partly since it rests on modes with little other scattering, which are sampled coarsely. Tunnelling between modes gives 5% of it, or 0.10 W/(m K), which is left out of the shares of the heat above. Tunnelling isn't calculated again for any figure in grains, with one isotope or without four-phonon scattering. Our own correction for the longest sound waves, which phono3py's mesh samples poorly, gives 10% of the conductivity. In grains of 100 nm, whose walls scatter every phonon, it is 1.28 W/(m K), or 61% as much.", "At 600 K its phonons are strongly damped. Heat then also shifts their frequencies, which is left out, and can change the value by a third or more.", "A separate calculation of its harmonic spectrum, by frozen waves, found no imaginary mode at its own wavevectors."]}, "run_times": {"this_property": ["Drawing of randomly displaced supercells: 1 s on 4 vCPUs (AMD EPYC).", "r²SCAN+rVV10 single point, 30 runs: from 20 s (30 atoms, 2×2×2 k-mesh) to 79 s (30 atoms, 20 k-points) on 16 vCPUs, summing to 19 min.", "r²SCAN+rVV10 single point, 50 runs: from 62 s (18 atoms, 12 k-points) to 2.8 min (32 atoms, 4 k-points) on 4 vCPUs, summing to 96 min.", "r²SCAN DFPT permittivity and Born charges with their ground state (2 atoms, 7×7×7 k-mesh, 10×10×10 k-mesh for the field's response in a reduced basis): 59 s on 4 vCPUs (Intel Xeon).", "phono3py and FourPhonon, phonon Boltzmann transport with three-phonon scattering and randomly sampled four-phonon processes, after a fit of force constants to given forces (2 atoms, 9,261 three-phonon q-points): 96 s on 16 vCPUs (Intel Xeon).", "Together these used 12 vCPU-hours."]}}